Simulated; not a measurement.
{"formula": "La2Pd4Ge3Bi", "space_group": "P-4m2", "property": "orbital make-up of the electronic states", "method": {"name": "r²SCAN, with Löwdin's projections of the states", "program": "our DFT code", "known_error": "In our tests on 61 crystals, our DFT code and VASP agreed within 0.05 eV on a centre and 1 point on a share nine times in ten, but another choice of orbitals often changes a share by 10 to 60% of itself, and typically moves a centre by 0.1 eV, or by 0.3 for an early metal's d and 0.7 for a metal's p."}, "notes": ["Our DFT code projects the states on free atoms' orbitals, made orthogonal by Löwdin's method, and our own script averages over energy, so counts and shares are approximate.", "A shell's centre is the mean energy of the middle 80% of its filled states, over all its element's atoms, and its marks are the means around their 10% and 90% points. Its count includes its share of the bonds, so a formally empty shell has one too.", "Energies are from the Fermi level, and states are counted down to −12 eV, or −17 for La 5d, Ge 4s, Ge 4p, Bi 6s and Bi 6p. A shell may have gaps between its marks, so its centre is a mean and needn't be a level. Weight in a distant band can pull a mark far out, and the centre too.", "Densities of states are of both spins, and are converged to about 5%, except beside narrow peaks and in dips. Those at the Fermi level are averaged over about 0.1 eV, so beside a steep edge they take in its tail.", "The rest of the states lies in shells that aren't named, such as most elements' outer s, or in no orbital, as between the atoms. Most metals' empty p shells aren't projected on, so their neighbours' counts and shares take in part of that weight.", "The d shell of La is wide enough to take in part of the neighbours' states, so its weight in the filled states and at the Fermi level can be too high.", "The f shell of La is empty in the free atom, so its count is mixed in from other states, and its weight in the filled states and at the Fermi level depends much on the projection.", "These states are calculated without spin–orbit coupling, which would split Bi 6p."], "values": {"filled_shells": {"La 5d": {"electrons_per_atom": 2.0, "centre_eV": -2.38, "lower_mark_eV": -7.2, "upper_mark_eV": -0.3}, "La 4f": {"electrons_per_atom": 0.2, "centre_eV": -1.94, "lower_mark_eV": -4.8, "upper_mark_eV": -0.2}, "Pd 4d": {"electrons_per_atom": 9.2, "centre_eV": -3.45, "lower_mark_eV": -4.8, "upper_mark_eV": -1.9}, "Ge 4s": {"electrons_per_atom": 1.5, "centre_eV": -8.69, "lower_mark_eV": -9.7, "upper_mark_eV": -2.9}, "Ge 4p": {"electrons_per_atom": 2.8, "centre_eV": -3.03, "lower_mark_eV": -5.2, "upper_mark_eV": -0.5}, "Bi 6s": {"electrons_per_atom": 1.7, "centre_eV": -11.4, "lower_mark_eV": -12.6, "upper_mark_eV": -4.2}, "Bi 6p": {"electrons_per_atom": 3.2, "centre_eV": -3.59, "lower_mark_eV": -6.9, "upper_mark_eV": -0.8}}, "states_at_the_fermi_level_per_eV_per_atom": 0.57, "mean_states_per_eV_per_atom_in_ranges_from_the_fermi_level": {"−1.5 to 0 eV": 0.55, "−0.3 to 0 eV": 0.59, "0 to 0.3 eV": 0.5, "0 to 1.5 eV": 0.4}, "shares_at_the_fermi_level_percent": {"Ge 4p": 30, "La 5d": 28, "Pd 4d": 22, "Bi 6p": 5, "La 4f": 4, "Ge 4s": 3, "Bi 6s": 1, "the rest": 6}, "states_at_the_fermi_level_per_eV_per_atom_of_its_element": {"La 5d": 0.79, "La 4f": 0.11, "Pd 4d": 0.32, "Ge 4s": 0.054, "Ge 4p": 0.58, "Bi 6s": 0.063, "Bi 6p": 0.32}}, "structure": {"cell": {"a": 4.425, "c": 10.638}, "sites": [["La", "2g", 0, 0.5, 0.2341], ["Pd", "1a", 0, 0, 0], ["Pd", "1b", 0.5, 0.5, 0], ["Pd", "2g", 0, 0.5, 0.6502], ["Ge", "1c", 0.5, 0.5, 0.5], ["Ge", "2g", 0, 0.5, 0.881], ["Bi", "1d", 0, 0, 0.5]], "relaxed_in": "r²SCAN", "starting_structure": "a calculated one from the Alexandria database"}, "ground_state": {"method": "r²SCAN", "program": "our DFT code", "energy_above_hull_meV_per_atom": 62, "magnetic_order": "none"}, "notes_on_the_results": {"notes": ["Within 1.5 eV of the Fermi level the density of states, per eV and atom and averaged over about 0.1 eV, is highest (0.69) at −0.75 eV. Within 1.5 eV of the Fermi level it is lowest (0.28) at +1.00 eV."]}, "run_times": {"this_property": ["Our DFT code, r²SCAN single point with density of states (10 atoms, 256 k-points, 1,575-point k-mesh for the density of states): 45 s on 16 vCPUs (AMD EPYC)."]}}